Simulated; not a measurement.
{"formula": "Ca2HfPt7As3", "space_group": "I-4m2", "property": "Bader charges", "method": {"name": "r²SCAN, with Bader's analysis of the density", "program": "our DFT code", "known_error": "In our tests on over 100 crystals, our DFT code's and VASP's mean charges of an element differed by 0.01 e in the median, and by about 0.3 e at most, in perchlorates, where our DFT code's match a calculation with all the electrons."}, "notes": ["Sites are numbered by element in the order of the structure's list, and are given only where an element's atoms differ by 0.05 e or more.", "A Bader charge is not an oxidation state: in a salt it's usually smaller, and in an alloy it also counts how the atoms share the space.", "Our own script averages the atoms' charges, and gives any maximum of the density on a bond between two like atoms of a non-metal or metalloid to those atoms.", "Electrons between the atoms, as in an electride, count as an atom's unless the density has a maximum there.", "The values leave out spin–orbit coupling."], "values": {"mean_charges_e": {"Ca": 1.46, "Hf": 2.03, "Pt": -0.66, "As": -0.11}, "charges_of_unlike_sites_e": {"Pt1": -0.62, "Pt2": -0.87, "Pt3": -0.57, "Pt4": -0.57, "As1": -0.14, "As2": -0.09}, "mean_basin_volumes_Å3": {"Ca": 13.2, "Hf": 11.5, "Pt": 21.0, "As": 18.2}}, "structure": {"cell": {"a": 4.1, "c": 28.517}, "sites": [["Ca", "4e", 0, 0, 0.1666], ["Hf", "2a", 0, 0, 0], ["Pt", "2b", 0, 0, 0.5], ["Pt", "4e", 0, 0, 0.2953], ["Pt", "4f", 0, 0.5, 0.0676], ["Pt", "4f", 0, 0.5, 0.5689], ["As", "2c", 0, 0.5, 0.25], ["As", "4e", 0, 0, 0.3792]], "relaxed_in": "r²SCAN", "starting_structure": "a calculated one, made by putting other elements into a structure from the Materials Project or the Crystallography Open Database and relaxing it with the learned potential PET-OMat"}, "ground_state": {"method": "r²SCAN", "program": "our DFT code", "energy_above_hull_meV_per_atom": 5, "magnetic_order": "none"}, "run_times": {"this_property": ["Our DFT code, r²SCAN single point with Bader charges (13 atoms, 400 k-points): 73 s on 4 vCPUs (Intel Xeon)."]}}